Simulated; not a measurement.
{"material": "amorphous Mg₀.₅Zr₀.₅O₀.₉₁N₀.₃₉ on GaN", "family": "amorphous insulators on GaN and silicon carbide", "design": {"channel": "GaN", "host": "Zr", "guest": "Mg", "share": 0.5, "nitrogen": 0.3}, "what": "one periodic stack of amorphous Mg₀.₅Zr₀.₅O₀.₉₁N₀.₃₉ and GaN(0001), with two interfaces", "formula": "Ga120Mg26Zr26H18N142O54", "method": "Quenched from the melt with the learned potential PET-MAD, and partly relaxed in r²SCAN with the channel's inner planes held. The barriers use this stack's line-up, HSE06 edges for the channel, and dielectric-dependent PBE0 edges for the vibrating glass. The channel is two mirrored halves, whose backs are capped with hydrogen and face each other across a gap.", "check_against_measurements": {"summary": "Barriers for holes were compared with 18 photoemission values from three groups, mostly of simple oxides on GaN. A change of insulator within one group's values was 0.63 eV off, against 1.03 eV for predicting no change, but among the metal oxides alone it was hardly better than predicting no change. Barriers for electrons failed the same check (1.6 eV off, no better than no change), and oxynitrides, the interface's own dipole and the other properties are unchecked.", "properties": {"barrier for holes": {"bar": "missed, with an error in a change of 0.63 eV, where 0.5 was allowed and predicting no change gives 1.03", "least_change_taken_as_resolved": "0.65 eV"}}, "failed": {"barrier for electrons": "an error in a change of 1.63 eV, against a bar of 0.50 and 1.60 for predicting no change"}}, "known_limit": "Against 12 measured cases on GaN and SiC, ten of this method's conduction edges were within about 0.8 eV, as often high as low. MgO's was about 3 eV too low, and that of an oxide of Al and Ti 1.5 eV too high. So a change in the barrier for electrons between insulators was no better than predicting none.", "caveats": ["By our own rule, a cell is partly crystallised if its cations' strongest Bragg peak is over half a perfect crystal's. Glassy ones have 0.15 to 0.4 of it, and some lie between.", "The hybrid's gaps of these glasses can miss those of real films by about 2 eV either way. Silica's is 9.9 eV against a measured 8.9 (Afanas'ev and Stesmans, 2000), and MgO's barriers on GaN are 2.3 eV for holes and 0.1 for electrons, against a measured 1.2 and 2.8 (Supardan and colleagues, 2019)."], "why_null": "On GaN, this method put the conduction edge about 3 eV too low for MgO, and 1.5 eV too high for an oxide of Al and Ti, so it gives no barrier for electrons for insulators like those.", "against_photoemission": "This very pair wasn't compared. In the check's MgO on GaN, the insulator's conduction edge over the channel's valence edge is 2.91 eV below one group's measured value, and the barrier for holes is 1.12 eV above one group's measured value. In the check's ZrO₂ on GaN, the insulator's conduction edge over the channel's valence edge is 0.32 eV below one group's measured value, and the barrier for holes is 0.75 eV above one group's measured value. Nitrogen moves the valence edge, and this design may miss by another amount.", "quench_ps": 13.8, "partly_crystallised": false, "strongest_bragg_peak_of_the_cations": 0.412, "barriers_ev": {"electrons": null, "holes": 0.075}, "r2scan_gap_at_one_k_point_ev": 1.536, "largest_force_left_ev_angstrom": 0.076, "structure_from_learned_potential": {"lattice_angstrom": [[9.567, 5.524, 0.0], [-9.567, 5.524, 0.0], [0.0, 0.0, 47.049]], "sites_fractional": [["Ga", 0.007, 0.5098, 0.5958], ["Ga", 0.1729, 0.8408, 0.595], ["Ga", 0.0068, 0.0108, 0.5974], ["Ga", 0.1729, 0.3416, 0.5948], ["Ga", 0.3399, 0.6773, 0.5959], ["Ga", 0.3401, 0.1771, 0.5965], ["Ga", 0.5078, 0.5099, 0.5961], ["Ga", 0.6737, 0.8421, 0.5964], ["Ga", 0.5063, 0.01, 0.5953], ["Ga", 0.6725, 0.3432, 0.5962], ["Ga", 0.8405, 0.6764, 0.5952], ["Ga", 0.8402, 0.1757, 0.5962], ["N", 0.1725, 0.674, 0.5819], ["N", 0.3393, 0.0094, 0.583], ["N", 0.1725, 0.1747, 0.5825], ["N", 0.3401, 0.5087, 0.5827], ["N", 0.5079, 0.8431, 0.5824], ["N", 0.5067, 0.3429, 0.5827], ["N", 0.673, 0.6758, 0.5827], ["N", 0.839, 0.0085, 0.5832], ["N", 0.6739, 0.1768, 0.5828], ["N", 0.8392, 0.5082, 0.5827], ["N", 0.0061, 0.8434, 0.5824], ["N", 0.0056, 0.3416, 0.5827], ["Ga", 0.1674, 0.6673, 0.5407], ["Ga", 0.3342, 0.0014, 0.5411], ["Ga", 0.1672, 0.1671, 0.5411], ["Ga", 0.3344, 0.5011, 0.541], ["Ga", 0.5012, 0.8345, 0.541], ["Ga", 0.5008, 0.3344, 0.5411], ["Ga", 0.6673, 0.6678, 0.541], ["Ga", 0.8342, 0.0009, 0.5414], ["Ga", 0.6678, 0.1681, 0.5411], ["Ga", 0.834, 0.5008, 0.541], ["Ga", 0.0008, 0.8349, 0.541], ["Ga", 0.0006, 0.3343, 0.541], ["N", 0.0, 0.5, 0.5275], ["N", 0.1667, 0.8333, 0.5275], ["N", 0.0, 0.0, 0.5275], ["N", 0.1667, 0.3333, 0.5275], ["N", 0.3333, 0.6667, 0.5275], ["N", 0.3333, 0.1667, 0.5275], ["N", 0.5, 0.5, 0.5275], ["N", 0.6667, 0.8333, 0.5275], ["N", 0.5, 0.0, 0.5275], ["N", 0.6667, 0.3333, 0.5275], ["N", 0.8333, 0.6667, 0.5275], ["N", 0.8333, 0.1667, 0.5275], ["Ga", 0.0, 0.5, 0.4859], ["Ga", 0.1667, 0.8333, 0.4859], ["Ga", 0.0, 0.0, 0.4859], ["Ga", 0.1667, 0.3333, 0.4859], ["Ga", 0.3333, 0.6667, 0.4859], ["Ga", 0.3333, 0.1667, 0.4859], ["Ga", 0.5, 0.5, 0.4859], ["Ga", 0.6667, 0.8333, 0.4859], ["Ga", 0.5, 0.0, 0.4859], ["Ga", 0.6667, 0.3333, 0.4859], ["Ga", 0.8333, 0.6667, 0.4859], ["Ga", 0.8333, 0.1667, 0.4859], ["N", 0.1667, 0.6667, 0.4723], ["N", 0.3333, 1.0, 0.4723], ["N", 0.1667, 0.1667, 0.4723], ["N", 0.3333, 0.5, 0.4723], ["N", 0.5, 0.8333, 0.4723], ["N", 0.5, 0.3333, 0.4723], ["N", 0.6667, 0.6667, 0.4723], ["N", 0.8333, 1.0, 0.4723], ["N", 0.6667, 0.1667, 0.4723], ["N", 0.8333, 0.5, 0.4723], ["N", 0.0, 0.8333, 0.4723], ["N", 1.0, 0.3333, 0.4723], ["Ga", 0.1667, 0.6667, 0.4307], ["Ga", 0.3333, 1.0, 0.4307], ["Ga", 0.1667, 0.1667, 0.4307], ["Ga", 0.3333, 0.5, 0.4307], ["Ga", 0.5, 0.8333, 0.4307], ["Ga", 0.5, 0.3333, 0.4307], ["Ga", 0.6667, 0.6667, 0.4307], ["Ga", 0.8333, 1.0, 0.4307], ["Ga", 0.6667, 0.1667, 0.4307], ["Ga", 0.8333, 0.5, 0.4307], ["Ga", 0.0, 0.8333, 0.4307], ["Ga", 1.0, 0.3333, 0.4307], ["N", 0.0, 0.5, 0.4171], ["N", 0.1667, 0.8333, 0.4171], ["N", 0.0, 0.0, 0.4171], ["N", 0.1667, 0.3333, 0.4171], ["N", 0.3333, 0.6667, 0.4171], ["N", 0.3333, 0.1667, 0.4171], ["N", 0.5, 0.5, 0.4171], ["N", 0.6667, 0.8333, 0.4171], ["N", 0.5, 0.0, 0.4171], ["N", 0.6667, 0.3333, 0.4171], ["N", 0.8333, 0.6667, 0.4171], ["N", 0.8333, 0.1667, 0.4171], ["Ga", 0.0, 0.5, 0.3755], ["Ga", 0.1667, 0.8333, 0.3755], ["Ga", 0.0, 0.0, 0.3755], ["Ga", 0.1667, 0.3333, 0.3755], ["Ga", 0.3333, 0.6667, 0.3755], ["Ga", 0.3333, 0.1667, 0.3755], ["Ga", 0.5, 0.5, 0.3755], ["Ga", 0.6667, 0.8333, 0.3755], ["Ga", 0.5, 0.0, 0.3755], ["Ga", 0.6667, 0.3333, 0.3755], ["Ga", 0.8333, 0.6667, 0.3755], ["Ga", 0.8333, 0.1667, 0.3755], ["N", 0.1667, 0.6667, 0.3619], ["N", 0.3333, 1.0, 0.3619], ["N", 0.1667, 0.1667, 0.3619], ["N", 0.3333, 0.5, 0.3619], ["N", 0.5, 0.8333, 0.3619], ["N", 0.5, 0.3333, 0.3619], ["N", 0.6667, 0.6667, 0.3619], ["N", 0.8333, 1.0, 0.3619], ["N", 0.6667, 0.1667, 0.3619], ["N", 0.8333, 0.5, 0.3619], ["N", 0.0, 0.8333, 0.3619], ["N", 1.0, 0.3333, 0.3619], ["H", 0.3333, 1.0, 0.3403], ["H", 0.1667, 0.1667, 0.3403], ["H", 0.3333, 0.5, 0.3403], ["H", 0.5, 0.8333, 0.3403], ["H", 0.6667, 0.6667, 0.3403], ["H", 0.6667, 0.1667, 0.3403], ["H", 0.8333, 0.5, 0.3403], ["H", 0.0, 0.8333, 0.3403], ["H", 1.0, 0.3333, 0.3403], ["Ga", 0.996, 0.4963, 0.9979], ["Ga", 0.164, 0.8347, 0.9986], ["Ga", 0.9955, 0.9995, 0.0011], ["Ga", 0.1605, 0.3332, 0.9985], ["Ga", 0.3299, 0.6668, 0.008], ["Ga", 0.3311, 0.1713, 0.0001], ["Ga", 0.4999, 0.504, 1.0], ["Ga", 0.6655, 0.832, 0.9987], ["Ga", 0.4974, 0.0025, 0.9994], ["Ga", 0.6648, 0.3345, 0.0002], ["Ga", 0.8309, 0.6644, 0.9992], ["Ga", 0.8313, 0.1668, 1.0], ["N", 0.163, 0.6684, 0.0134], ["N", 0.3305, 0.0017, 0.0125], ["N", 0.1635, 0.1684, 0.0131], ["N", 0.33, 0.499, 0.0136], ["N", 0.4986, 0.8355, 0.0132], ["N", 0.497, 0.3358, 0.0137], ["N", 0.6656, 0.6677, 0.0139], ["N", 0.8291, 0.9988, 0.0139], ["N", 0.663, 0.1664, 0.0135], ["N", 0.8325, 0.4992, 0.0135], ["N", 0.9986, 0.8323, 0.0134], ["N", 0.9973, 0.3329, 0.0135], ["Ga", 0.1636, 0.6667, 0.0557], ["Ga", 0.3329, 0.0002, 0.0547], ["Ga", 0.1662, 0.167, 0.055], ["Ga", 0.333, 0.4976, 0.0559], ["Ga", 0.5024, 0.8358, 0.0558], ["Ga", 0.5, 0.3336, 0.0552], ["Ga", 0.6672, 0.667, 0.0551], ["Ga", 0.833, 0.0, 0.0552], ["Ga", 0.6667, 0.1671, 0.055], ["Ga", 0.8333, 0.5, 0.0548], ["Ga", 0.9996, 0.8328, 0.055], ["Ga", 0.9996, 0.3333, 0.0548], ["N", 0.0, 0.5, 0.0688], ["N", 0.1667, 0.8333, 0.0688], ["N", 0.0, 0.0, 0.0688], ["N", 0.1667, 0.3333, 0.0688], ["N", 0.3333, 0.6667, 0.0688], ["N", 0.3333, 0.1667, 0.0688], ["N", 0.5, 0.5, 0.0688], ["N", 0.6667, 0.8333, 0.0688], ["N", 0.5, 0.0, 0.0688], ["N", 0.6667, 0.3333, 0.0688], ["N", 0.8333, 0.6667, 0.0688], ["N", 0.8333, 0.1667, 0.0688], ["Ga", 0.0, 0.5, 0.1104], ["Ga", 0.1667, 0.8333, 0.1104], ["Ga", 0.0, 0.0, 0.1104], ["Ga", 0.1667, 0.3333, 0.1104], ["Ga", 0.3333, 0.6667, 0.1104], ["Ga", 0.3333, 0.1667, 0.1104], ["Ga", 0.5, 0.5, 0.1104], ["Ga", 0.6667, 0.8333, 0.1104], ["Ga", 0.5, 0.0, 0.1104], ["Ga", 0.6667, 0.3333, 0.1104], ["Ga", 0.8333, 0.6667, 0.1104], ["Ga", 0.8333, 0.1667, 0.1104], ["N", 0.1667, 0.6667, 0.124], ["N", 0.3333, 1.0, 0.124], ["N", 0.1667, 0.1667, 0.124], ["N", 0.3333, 0.5, 0.124], ["N", 0.5, 0.8333, 0.124], ["N", 0.5, 0.3333, 0.124], ["N", 0.6667, 0.6667, 0.124], ["N", 0.8333, 1.0, 0.124], ["N", 0.6667, 0.1667, 0.124], ["N", 0.8333, 0.5, 0.124], ["N", 0.0, 0.8333, 0.124], ["N", 1.0, 0.3333, 0.124], ["Ga", 0.1667, 0.6667, 0.1656], ["Ga", 0.3333, 1.0, 0.1656], ["Ga", 0.1667, 0.1667, 0.1656], ["Ga", 0.3333, 0.5, 0.1656], ["Ga", 0.5, 0.8333, 0.1656], ["Ga", 0.5, 0.3333, 0.1656], ["Ga", 0.6667, 0.6667, 0.1656], ["Ga", 0.8333, 1.0, 0.1656], ["Ga", 0.6667, 0.1667, 0.1656], ["Ga", 0.8333, 0.5, 0.1656], ["Ga", 0.0, 0.8333, 0.1656], ["Ga", 1.0, 0.3333, 0.1656], ["N", 0.0, 0.5, 0.1792], ["N", 0.1667, 0.8333, 0.1792], ["N", 0.0, 0.0, 0.1792], ["N", 0.1667, 0.3333, 0.1792], ["N", 0.3333, 0.6667, 0.1792], ["N", 0.3333, 0.1667, 0.1792], ["N", 0.5, 0.5, 0.1792], ["N", 0.6667, 0.8333, 0.1792], ["N", 0.5, 0.0, 0.1792], ["N", 0.6667, 0.3333, 0.1792], ["N", 0.8333, 0.6667, 0.1792], ["N", 0.8333, 0.1667, 0.1792], ["Ga", 0.0, 0.5, 0.2208], ["Ga", 0.1667, 0.8333, 0.2208], ["Ga", 0.0, 0.0, 0.2208], ["Ga", 0.1667, 0.3333, 0.2208], ["Ga", 0.3333, 0.6667, 0.2208], ["Ga", 0.3333, 0.1667, 0.2208], ["Ga", 0.5, 0.5, 0.2208], ["Ga", 0.6667, 0.8333, 0.2208], ["Ga", 0.5, 0.0, 0.2208], ["Ga", 0.6667, 0.3333, 0.2208], ["Ga", 0.8333, 0.6667, 0.2208], ["Ga", 0.8333, 0.1667, 0.2208], ["N", 0.1667, 0.6667, 0.2344], ["N", 0.3333, 1.0, 0.2344], ["N", 0.1667, 0.1667, 0.2344], ["N", 0.3333, 0.5, 0.2344], ["N", 0.5, 0.8333, 0.2344], ["N", 0.5, 0.3333, 0.2344], ["N", 0.6667, 0.6667, 0.2344], ["N", 0.8333, 1.0, 0.2344], ["N", 0.6667, 0.1667, 0.2344], ["N", 0.8333, 0.5, 0.2344], ["N", 0.0, 0.8333, 0.2344], ["N", 1.0, 0.3333, 0.2344], ["H", 0.3333, 1.0, 0.2561], ["H", 0.1667, 0.1667, 0.2561], ["H", 0.3333, 0.5, 0.2561], ["H", 0.5, 0.8333, 0.2561], ["H", 0.6667, 0.6667, 0.2561], ["H", 0.6667, 0.1667, 0.2561], ["H", 0.8333, 0.5, 0.2561], ["H", 0.0, 0.8333, 0.2561], ["H", 1.0, 0.3333, 0.2561], ["O", 0.3015, 0.268, 0.7921], ["O", 0.8687, 0.5286, 0.8991], ["O", 0.2703, 0.1176, 0.8508], ["Zr", 0.9541, 0.1425, 0.8818], ["N", 0.5569, 0.369, 0.7397], ["O", 0.4993, 0.639, 0.7908], ["O", 0.0963, 0.8108, 0.8504], ["O", 0.3508, 0.2093, 0.6352], ["N", 0.48, 0.8126, 0.7497], ["Zr", 0.9161, 0.8148, 0.8204], ["N", 0.9948, 0.8447, 0.9113], ["O", 0.1732, 0.349, 0.9595], ["Mg", 0.8438, 0.5235, 0.6568], ["Zr", 0.3601, 0.0346, 0.6987], ["Zr", 0.8339, 0.8267, 0.9382], ["Zr", 0.6696, 0.0025, 0.9389], ["O", 0.5334, 0.2069, 0.685], ["N", 0.2334, 0.4662, 0.8033], ["Mg", 0.7821, 0.4941, 0.8275], ["Zr", 0.9911, 0.6507, 0.9353], ["O", 0.7825, 0.1173, 0.8565], ["Mg", 0.2008, 0.3713, 0.7108], ["N", 0.3238, 0.0243, 0.9108], ["O", 0.8523, 0.8388, 0.683], ["O", 0.1031, 0.2571, 0.8506], ["O", 0.7951, 0.8717, 0.7988], ["O", 0.163, 0.6327, 0.741], ["Mg", 0.851, 0.0136, 0.6628], ["Zr", 0.3623, 0.6995, 0.7174], ["Zr", 0.6869, 0.1923, 0.6618], ["O", 0.684, 0.0238, 0.6794], ["O", 0.4979, 0.6902, 0.6852], ["N", 0.5905, 0.3968, 0.8017], ["O", 0.1793, 0.3546, 0.6355], ["Mg", 0.1008, 0.4286, 0.8355], ["Mg", 0.4213, 0.1528, 0.8774], ["N", 0.4955, 0.335, 0.9084], ["Mg", 0.6879, 0.6839, 0.6581], ["O", 0.3588, 0.854, 0.6875], ["O", 0.6796, 0.846, 0.637], ["Mg", 0.1642, 0.1565, 0.8219], ["O", 0.971, 0.316, 0.8994], ["O", 0.0409, 0.2133, 0.6849], ["Zr", 0.4443, 0.2398, 0.7714], ["O", 0.6388, 0.3311, 0.9613], ["Mg", 0.1093, 0.967, 0.8754], ["Zr", 0.3925, 0.647, 0.8776], ["O", 0.6932, 0.5376, 0.6859], ["Mg", 0.0153, 0.5437, 0.71], ["N", 0.8475, 0.3621, 0.6849], ["Mg", 0.4147, 0.9392, 0.7663], ["O", 0.0283, 0.8301, 0.74], ["O", 0.8469, 0.6851, 0.635], ["Zr", 0.5802, 0.9738, 0.8756], ["Mg", 0.5051, 0.6636, 0.9344], ["O", 0.339, 0.5199, 0.7361], ["Zr", 0.4244, 0.462, 0.8127], ["O", 0.9919, 0.985, 0.9614], ["Mg", 0.7075, 0.5191, 0.7667], ["Zr", 0.0594, 0.7122, 0.7663], ["N", 0.588, 0.8165, 0.8553], ["Mg", 0.5591, 0.2166, 0.8258], ["O", 0.4953, 0.5117, 0.9605], ["O", 0.7953, 0.9733, 0.906], ["O", 0.0104, 0.5157, 0.6355], ["Mg", 0.7524, 0.8014, 0.8765], ["O", 0.6429, 0.1479, 0.9076], ["O", 0.8511, 0.1933, 0.6364], ["Zr", 0.1176, 0.4519, 0.929], ["Mg", 0.7513, 0.9556, 0.8309], ["O", 0.1668, 0.8391, 0.958], ["Mg", 0.3379, 0.3581, 0.9405], ["O", 0.6624, 0.6562, 0.9078], ["O", 0.9223, 0.9542, 0.8534], ["N", 0.1798, 0.5236, 0.685], ["O", 0.2208, 0.611, 0.8553], ["Zr", 0.4999, 0.179, 0.9345], ["Mg", 0.5086, 0.4994, 0.7189], ["N", 0.6563, 0.8303, 0.9585], ["O", 0.8728, 0.5488, 0.7368], ["Zr", 0.0101, 0.36, 0.6628], ["O", 0.9376, 0.4621, 0.8451], ["Mg", 0.6438, 0.7834, 0.7678], ["N", 0.4453, 0.0799, 0.7958], ["N", 0.019, 0.0233, 0.6376], ["N", 0.2401, 0.7816, 0.7912], ["O", 0.458, 0.0274, 0.852], ["O", 0.327, 0.1788, 0.9596], ["Zr", 0.3493, 0.5246, 0.6582], ["Mg", 0.3191, 0.8444, 0.9269], ["Zr", 0.518, 0.8589, 0.6573], ["O", 0.6774, 0.3526, 0.6361], ["O", 0.5194, 0.5257, 0.6363], ["N", 0.4786, 0.8231, 0.9081], ["O", 0.1641, 0.831, 0.6343], ["Mg", 0.2749, 0.3212, 0.8796], ["O", 0.3676, 0.0469, 0.7389], ["Mg", 0.516, 0.3594, 0.6584], ["O", 0.8125, 0.1507, 0.9613], ["Zr", 0.8583, 0.7159, 0.7154], ["Zr", 0.6087, 0.488, 0.8784], ["N", 0.3533, 0.6946, 0.6357], ["Zr", 0.3109, 0.628, 0.779], ["Zr", 0.1585, 0.0073, 0.9344], ["O", 0.1293, 0.1434, 0.9016], ["O", 0.8916, 0.6441, 0.7948], ["N", 0.3487, 0.3642, 0.6845], ["Mg", 0.8002, 0.3287, 0.8831], ["O", 0.6482, 0.3383, 0.8585], ["N", 0.8271, 0.6604, 0.9588], ["Zr", 0.1938, 0.1895, 0.6612], ["O", 0.6986, 0.6761, 0.7415], ["O", 0.4941, 0.0031, 0.9588], ["Mg", 0.6969, 0.3837, 0.7115], ["O", 0.5297, 0.0255, 0.635], ["Zr", 0.0552, 0.6327, 0.8717], ["Mg", 0.1772, 0.6851, 0.6563], ["Zr", 0.2811, 0.9441, 0.8212], ["N", 0.318, 0.4955, 0.9103], ["O", 0.1084, 0.9601, 0.8053], ["N", 0.0186, 0.5102, 0.9587], ["N", 0.1558, 0.6526, 0.9098], ["O", 0.7798, 0.6542, 0.8495], ["N", 0.4433, 0.4826, 0.8569], ["Mg", 0.6491, 0.4961, 0.9428], ["O", 0.1838, 0.0167, 0.6827], ["Zr", 0.0213, 0.8556, 0.6562], ["O", 0.0019, 0.6846, 0.6835]]}, "structure_after_r2scan": {"lattice_angstrom": [[9.567, 5.524, 0.0], [-9.567, 5.524, 0.0], [0.0, 0.0, 47.049]], "sites_fractional": [["Ga", 0.0047, 0.5046, 0.596], ["Ga", 0.1705, 0.8353, 0.5956], ["Ga", 0.0045, 0.0049, 0.598], ["Ga", 0.1709, 0.3366, 0.595], ["Ga", 0.3377, 0.6718, 0.5964], ["Ga", 0.3382, 0.1721, 0.5966], ["Ga", 0.5056, 0.5046, 0.5964], ["Ga", 0.6718, 0.837, 0.5968], ["Ga", 0.5042, 0.0046, 0.5955], ["Ga", 0.6702, 0.3378, 0.5964], ["Ga", 0.8383, 0.671, 0.5956], ["Ga", 0.8378, 0.1704, 0.5962], ["N", 0.1705, 0.6693, 0.5821], ["N", 0.3371, 0.0043, 0.5832], ["N", 0.1704, 0.1699, 0.5826], ["N", 0.3384, 0.5037, 0.5828], ["N", 0.5062, 0.8384, 0.5825], ["N", 0.5049, 0.3382, 0.5827], ["N", 0.671, 0.671, 0.5828], ["N", 0.8372, 0.0037, 0.5833], ["N", 0.6717, 0.1719, 0.5828], ["N", 0.8371, 0.5034, 0.5828], ["N", 0.0042, 0.8382, 0.5826], ["N", 0.0038, 0.3368, 0.5827], ["Ga", 0.1672, 0.6669, 0.541], ["Ga", 0.3337, 0.0007, 0.5413], ["Ga", 0.1668, 0.1665, 0.5413], ["Ga", 0.3342, 0.5007, 0.5413], ["Ga", 0.501, 0.8338, 0.5412], ["Ga", 0.5006, 0.334, 0.5413], ["Ga", 0.6671, 0.6673, 0.5413], ["Ga", 0.834, 0.0003, 0.5416], ["Ga", 0.6675, 0.1675, 0.5412], ["Ga", 0.8338, 0.5004, 0.5412], ["Ga", 0.0005, 0.8344, 0.5413], ["Ga", 0.0004, 0.3338, 0.5411], ["N", 0.0, 0.5, 0.5275], ["N", 0.1667, 0.8333, 0.5275], ["N", 0.0, 0.0, 0.5275], ["N", 0.1667, 0.3333, 0.5275], ["N", 0.3333, 0.6667, 0.5275], ["N", 0.3333, 0.1667, 0.5275], ["N", 0.5, 0.5, 0.5275], ["N", 0.6667, 0.8333, 0.5275], ["N", 0.5, 0.0, 0.5275], ["N", 0.6667, 0.3333, 0.5275], ["N", 0.8333, 0.6667, 0.5275], ["N", 0.8333, 0.1667, 0.5275], ["Ga", 0.0, 0.5, 0.4859], ["Ga", 0.1667, 0.8333, 0.4859], ["Ga", 0.0, 0.0, 0.4859], ["Ga", 0.1667, 0.3333, 0.4859], ["Ga", 0.3333, 0.6667, 0.4859], ["Ga", 0.3333, 0.1667, 0.4859], ["Ga", 0.5, 0.5, 0.4859], ["Ga", 0.6667, 0.8333, 0.4859], ["Ga", 0.5, 0.0, 0.4859], ["Ga", 0.6667, 0.3333, 0.4859], ["Ga", 0.8333, 0.6667, 0.4859], ["Ga", 0.8333, 0.1667, 0.4859], ["N", 0.1667, 0.6667, 0.4723], ["N", 0.3333, 1.0, 0.4723], ["N", 0.1667, 0.1667, 0.4723], ["N", 0.3333, 0.5, 0.4723], ["N", 0.5, 0.8333, 0.4723], ["N", 0.5, 0.3333, 0.4723], ["N", 0.6667, 0.6667, 0.4723], ["N", 0.8333, 1.0, 0.4723], ["N", 0.6667, 0.1667, 0.4723], ["N", 0.8333, 0.5, 0.4723], ["N", 0.0, 0.8333, 0.4723], ["N", 1.0, 0.3333, 0.4723], ["Ga", 0.1667, 0.6667, 0.4307], ["Ga", 0.3333, 1.0, 0.4307], ["Ga", 0.1667, 0.1667, 0.4307], ["Ga", 0.3333, 0.5, 0.4307], ["Ga", 0.5, 0.8333, 0.4307], ["Ga", 0.5, 0.3333, 0.4307], ["Ga", 0.6667, 0.6667, 0.4307], ["Ga", 0.8333, 1.0, 0.4307], ["Ga", 0.6667, 0.1667, 0.4307], ["Ga", 0.8333, 0.5, 0.4307], ["Ga", 0.0, 0.8333, 0.4307], ["Ga", 1.0, 0.3333, 0.4307], ["N", 0.0, 0.5, 0.4171], ["N", 0.1667, 0.8333, 0.4171], ["N", 0.0, 0.0, 0.4171], ["N", 0.1667, 0.3333, 0.4171], ["N", 0.3333, 0.6667, 0.4171], ["N", 0.3333, 0.1667, 0.4171], ["N", 0.5, 0.5, 0.4171], ["N", 0.6667, 0.8333, 0.4171], ["N", 0.5, 0.0, 0.4171], ["N", 0.6667, 0.3333, 0.4171], ["N", 0.8333, 0.6667, 0.4171], ["N", 0.8333, 0.1667, 0.4171], ["Ga", 0.0, 0.5, 0.3755], ["Ga", 0.1667, 0.8333, 0.3755], ["Ga", 0.0, 0.0, 0.3755], ["Ga", 0.1667, 0.3333, 0.3755], ["Ga", 0.3333, 0.6667, 0.3755], ["Ga", 0.3333, 0.1667, 0.3755], ["Ga", 0.5, 0.5, 0.3755], ["Ga", 0.6667, 0.8333, 0.3755], ["Ga", 0.5, 0.0, 0.3755], ["Ga", 0.6667, 0.3333, 0.3755], ["Ga", 0.8333, 0.6667, 0.3755], ["Ga", 0.8333, 0.1667, 0.3755], ["N", 0.1667, 0.6667, 0.3619], ["N", 0.3333, 1.0, 0.3619], ["N", 0.1667, 0.1667, 0.3619], ["N", 0.3333, 0.5, 0.3619], ["N", 0.5, 0.8333, 0.3619], ["N", 0.5, 0.3333, 0.3619], ["N", 0.6667, 0.6667, 0.3619], ["N", 0.8333, 1.0, 0.3619], ["N", 0.6667, 0.1667, 0.3619], ["N", 0.8333, 0.5, 0.3619], ["N", 0.0, 0.8333, 0.3619], ["N", 1.0, 0.3333, 0.3619], ["H", 0.3333, 1.0, 0.3403], ["H", 0.1667, 0.1667, 0.3403], ["H", 0.3333, 0.5, 0.3403], ["H", 0.5, 0.8333, 0.3403], ["H", 0.6667, 0.6667, 0.3403], ["H", 0.6667, 0.1667, 0.3403], ["H", 0.8333, 0.5, 0.3403], ["H", 0.0, 0.8333, 0.3403], ["H", 1.0, 0.3333, 0.3403], ["Ga", 0.9945, 0.4912, 0.9981], ["Ga", 0.1617, 0.8293, 0.9983], ["Ga", 0.9937, 0.9941, 0.0008], ["Ga", 0.1585, 0.3283, 0.9985], ["Ga", 0.3287, 0.6635, 0.0076], ["Ga", 0.3286, 0.1657, 0.9998], ["Ga", 0.4979, 0.4989, 0.9996], ["Ga", 0.6636, 0.8268, 0.9986], ["Ga", 0.4963, 0.9983, 0.9998], ["Ga", 0.6623, 0.3295, 1.0], ["Ga", 0.8286, 0.6588, 0.9991], ["Ga", 0.8292, 0.1615, 0.9999], ["N", 0.1616, 0.6642, 0.0135], ["N", 0.3285, 0.997, 0.0126], ["N", 0.1615, 0.1636, 0.0131], ["N", 0.3284, 0.4954, 0.0135], ["N", 0.4976, 0.8318, 0.0136], ["N", 0.4946, 0.331, 0.0137], ["N", 0.6636, 0.6625, 0.0139], ["N", 0.8279, 0.9941, 0.014], ["N", 0.6622, 0.1629, 0.0137], ["N", 0.8305, 0.494, 0.0136], ["N", 0.9968, 0.8275, 0.0135], ["N", 0.9954, 0.3276, 0.0137], ["Ga", 0.1636, 0.6666, 0.0555], ["Ga", 0.3325, 0.9996, 0.0545], ["Ga", 0.1659, 0.1663, 0.0547], ["Ga", 0.3329, 0.4972, 0.0556], ["Ga", 0.5021, 0.8353, 0.0556], ["Ga", 0.4996, 0.3331, 0.0549], ["Ga", 0.6669, 0.6664, 0.0549], ["Ga", 0.8328, 0.9995, 0.0549], ["Ga", 0.6666, 0.1669, 0.0549], ["Ga", 0.8329, 0.4994, 0.0547], ["Ga", 0.9993, 0.8322, 0.0547], ["Ga", 0.9993, 0.3326, 0.0547], ["N", 0.0, 0.5, 0.0688], ["N", 0.1667, 0.8333, 0.0688], ["N", 0.0, 0.0, 0.0688], ["N", 0.1667, 0.3333, 0.0688], ["N", 0.3333, 0.6667, 0.0688], ["N", 0.3333, 0.1667, 0.0688], ["N", 0.5, 0.5, 0.0688], ["N", 0.6667, 0.8333, 0.0688], ["N", 0.5, 0.0, 0.0688], ["N", 0.6667, 0.3333, 0.0688], ["N", 0.8333, 0.6667, 0.0688], ["N", 0.8333, 0.1667, 0.0688], ["Ga", 0.0, 0.5, 0.1104], ["Ga", 0.1667, 0.8333, 0.1104], ["Ga", 0.0, 0.0, 0.1104], ["Ga", 0.1667, 0.3333, 0.1104], ["Ga", 0.3333, 0.6667, 0.1104], ["Ga", 0.3333, 0.1667, 0.1104], ["Ga", 0.5, 0.5, 0.1104], ["Ga", 0.6667, 0.8333, 0.1104], ["Ga", 0.5, 0.0, 0.1104], ["Ga", 0.6667, 0.3333, 0.1104], ["Ga", 0.8333, 0.6667, 0.1104], ["Ga", 0.8333, 0.1667, 0.1104], ["N", 0.1667, 0.6667, 0.124], ["N", 0.3333, 1.0, 0.124], ["N", 0.1667, 0.1667, 0.124], ["N", 0.3333, 0.5, 0.124], ["N", 0.5, 0.8333, 0.124], ["N", 0.5, 0.3333, 0.124], ["N", 0.6667, 0.6667, 0.124], ["N", 0.8333, 1.0, 0.124], ["N", 0.6667, 0.1667, 0.124], ["N", 0.8333, 0.5, 0.124], ["N", 0.0, 0.8333, 0.124], ["N", 1.0, 0.3333, 0.124], ["Ga", 0.1667, 0.6667, 0.1656], ["Ga", 0.3333, 1.0, 0.1656], ["Ga", 0.1667, 0.1667, 0.1656], ["Ga", 0.3333, 0.5, 0.1656], ["Ga", 0.5, 0.8333, 0.1656], ["Ga", 0.5, 0.3333, 0.1656], ["Ga", 0.6667, 0.6667, 0.1656], ["Ga", 0.8333, 1.0, 0.1656], ["Ga", 0.6667, 0.1667, 0.1656], ["Ga", 0.8333, 0.5, 0.1656], ["Ga", 0.0, 0.8333, 0.1656], ["Ga", 1.0, 0.3333, 0.1656], ["N", 0.0, 0.5, 0.1792], ["N", 0.1667, 0.8333, 0.1792], ["N", 0.0, 0.0, 0.1792], ["N", 0.1667, 0.3333, 0.1792], ["N", 0.3333, 0.6667, 0.1792], ["N", 0.3333, 0.1667, 0.1792], ["N", 0.5, 0.5, 0.1792], ["N", 0.6667, 0.8333, 0.1792], ["N", 0.5, 0.0, 0.1792], ["N", 0.6667, 0.3333, 0.1792], ["N", 0.8333, 0.6667, 0.1792], ["N", 0.8333, 0.1667, 0.1792], ["Ga", 0.0, 0.5, 0.2208], ["Ga", 0.1667, 0.8333, 0.2208], ["Ga", 0.0, 0.0, 0.2208], ["Ga", 0.1667, 0.3333, 0.2208], ["Ga", 0.3333, 0.6667, 0.2208], ["Ga", 0.3333, 0.1667, 0.2208], ["Ga", 0.5, 0.5, 0.2208], ["Ga", 0.6667, 0.8333, 0.2208], ["Ga", 0.5, 0.0, 0.2208], ["Ga", 0.6667, 0.3333, 0.2208], ["Ga", 0.8333, 0.6667, 0.2208], ["Ga", 0.8333, 0.1667, 0.2208], ["N", 0.1667, 0.6667, 0.2344], ["N", 0.3333, 1.0, 0.2344], ["N", 0.1667, 0.1667, 0.2344], ["N", 0.3333, 0.5, 0.2344], ["N", 0.5, 0.8333, 0.2344], ["N", 0.5, 0.3333, 0.2344], ["N", 0.6667, 0.6667, 0.2344], ["N", 0.8333, 1.0, 0.2344], ["N", 0.6667, 0.1667, 0.2344], ["N", 0.8333, 0.5, 0.2344], ["N", 0.0, 0.8333, 0.2344], ["N", 1.0, 0.3333, 0.2344], ["H", 0.3333, 1.0, 0.2561], ["H", 0.1667, 0.1667, 0.2561], ["H", 0.3333, 0.5, 0.2561], ["H", 0.5, 0.8333, 0.2561], ["H", 0.6667, 0.6667, 0.2561], ["H", 0.6667, 0.1667, 0.2561], ["H", 0.8333, 0.5, 0.2561], ["H", 0.0, 0.8333, 0.2561], ["H", 1.0, 0.3333, 0.2561], ["O", 0.2883, 0.24, 0.7921], ["O", 0.8574, 0.5058, 0.8999], ["O", 0.2554, 0.089, 0.8505], ["Zr", 0.9424, 0.1202, 0.881], ["N", 0.5453, 0.3443, 0.74], ["O", 0.4853, 0.6133, 0.7908], ["O", 0.0812, 0.7842, 0.8508], ["O", 0.3469, 0.1989, 0.6353], ["N", 0.4728, 0.7943, 0.7497], ["Zr", 0.9016, 0.7873, 0.8202], ["N", 0.9845, 0.8274, 0.9116], ["O", 0.168, 0.3363, 0.9597], ["Mg", 0.838, 0.5111, 0.657], ["Zr", 0.3538, 0.0209, 0.6993], ["Zr", 0.8258, 0.8111, 0.9384], ["Zr", 0.6642, 0.99, 0.939], ["O", 0.528, 0.192, 0.6851], ["N", 0.2195, 0.4398, 0.8029], ["Mg", 0.7678, 0.4675, 0.8275], ["Zr", 0.9804, 0.6309, 0.9353], ["O", 0.7709, 0.0926, 0.8561], ["Mg", 0.1916, 0.3551, 0.7107], ["N", 0.3169, 0.0068, 0.9118], ["O", 0.8448, 0.8239, 0.6836], ["O", 0.0905, 0.2323, 0.8501], ["O", 0.7806, 0.8454, 0.799], ["O", 0.1533, 0.6157, 0.7407], ["Mg", 0.8458, 0.0009, 0.6635], ["Zr", 0.3557, 0.686, 0.7177], ["Zr", 0.6815, 0.1806, 0.6616], ["O", 0.6785, 0.0125, 0.6796], ["O", 0.4912, 0.6784, 0.6851], ["N", 0.5774, 0.371, 0.8022], ["O", 0.1754, 0.3431, 0.6354], ["Mg", 0.0871, 0.4036, 0.8351], ["Mg", 0.4072, 0.1285, 0.8773], ["N", 0.4861, 0.3173, 0.9091], ["Mg", 0.6823, 0.6718, 0.6583], ["O", 0.3536, 0.8416, 0.6878], ["O", 0.6749, 0.8355, 0.6371], ["Mg", 0.1504, 0.128, 0.8213], ["O", 0.9603, 0.2929, 0.8995], ["O", 0.0338, 0.1992, 0.6849], ["Zr", 0.4337, 0.2145, 0.7717], ["O", 0.6307, 0.3178, 0.9615], ["Mg", 0.0922, 0.9416, 0.8746], ["Zr", 0.3809, 0.6255, 0.8771], ["O", 0.686, 0.5207, 0.6856], ["Mg", 0.0068, 0.5279, 0.7097], ["N", 0.8418, 0.3487, 0.6848], ["Mg", 0.4028, 0.9148, 0.7667], ["O", 0.0131, 0.811, 0.7408], ["O", 0.8416, 0.6738, 0.6352], ["Zr", 0.57, 0.9505, 0.876], ["Mg", 0.4979, 0.6489, 0.9339], ["O", 0.3281, 0.5017, 0.7364], ["Zr", 0.4108, 0.4354, 0.8123], ["O", 0.9846, 0.9697, 0.9617], ["Mg", 0.6956, 0.4951, 0.7669], ["Zr", 0.0484, 0.6921, 0.7664], ["N", 0.5768, 0.7915, 0.8563], ["Mg", 0.5469, 0.1896, 0.8265], ["O", 0.4876, 0.4979, 0.9604], ["O", 0.7843, 0.9524, 0.906], ["O", 0.0053, 0.5054, 0.6355], ["Mg", 0.7441, 0.7778, 0.8768], ["O", 0.6332, 0.1274, 0.9077], ["O", 0.8458, 0.1823, 0.6362], ["Zr", 0.1082, 0.4321, 0.9284], ["Mg", 0.7369, 0.9296, 0.8309], ["O", 0.1581, 0.8238, 0.9581], ["Mg", 0.3318, 0.3426, 0.94], ["O", 0.6524, 0.6344, 0.9082], ["O", 0.9107, 0.9289, 0.8535], ["N", 0.1728, 0.5087, 0.6849], ["O", 0.206, 0.5833, 0.8557], ["Zr", 0.4915, 0.1623, 0.9347], ["Mg", 0.4956, 0.4769, 0.7205], ["N", 0.6495, 0.8169, 0.9587], ["O", 0.8625, 0.5301, 0.7366], ["Zr", 0.0043, 0.3476, 0.6626], ["O", 0.9211, 0.4333, 0.8456], ["Mg", 0.6304, 0.7596, 0.7679], ["N", 0.432, 0.0539, 0.7966], ["N", 0.0126, 0.0101, 0.6381], ["N", 0.227, 0.7547, 0.7915], ["O", 0.4446, 0.0014, 0.8527], ["O", 0.3181, 0.163, 0.9598], ["Zr", 0.3443, 0.5126, 0.6587], ["Mg", 0.3054, 0.8232, 0.9254], ["Zr", 0.5126, 0.8475, 0.6576], ["O", 0.6724, 0.3415, 0.6361], ["O", 0.5145, 0.5146, 0.6364], ["N", 0.4668, 0.8018, 0.9084], ["O", 0.1574, 0.8192, 0.6347], ["Mg", 0.2601, 0.2995, 0.8792], ["O", 0.3579, 0.0244, 0.7394], ["Mg", 0.5115, 0.3486, 0.6589], ["O", 0.8074, 0.1366, 0.9617], ["Zr", 0.8465, 0.697, 0.716], ["Zr", 0.5941, 0.4648, 0.8779], ["N", 0.3477, 0.6821, 0.6361], ["Zr", 0.2964, 0.5997, 0.7783], ["Zr", 0.1499, 0.9922, 0.9336], ["O", 0.119, 0.1227, 0.9013], ["O", 0.8789, 0.6176, 0.7948], ["N", 0.3419, 0.3511, 0.6847], ["Mg", 0.7884, 0.3069, 0.883], ["O", 0.633, 0.3132, 0.8591], ["N", 0.8191, 0.6451, 0.959], ["Zr", 0.1886, 0.1766, 0.6611], ["O", 0.6842, 0.6515, 0.7417], ["O", 0.4942, 0.9943, 0.9598], ["Mg", 0.6877, 0.3657, 0.7113], ["O", 0.5252, 0.0135, 0.6349], ["Zr", 0.04, 0.6063, 0.8715], ["Mg", 0.1721, 0.6726, 0.6565], ["Zr", 0.2685, 0.9172, 0.8214], ["N", 0.3061, 0.4752, 0.9101], ["O", 0.0937, 0.9299, 0.8052], ["N", 0.0163, 0.4972, 0.9591], ["N", 0.1419, 0.6329, 0.9096], ["O", 0.7678, 0.6288, 0.8498], ["N", 0.4284, 0.4579, 0.8565], ["Mg", 0.6401, 0.4811, 0.9417], ["O", 0.1781, 0.0051, 0.6832], ["Zr", 0.0151, 0.8425, 0.6572], ["O", 0.995, 0.6713, 0.6839]]}, "definitions": "The barrier for holes is the channel's valence edge less the insulator's, and that for electrons is the insulator's conduction edge less the channel's. By our own rule, the glass's valence edge passes over one filled level for every 20 anions, which in oxides usually puts it 0.2 to 0.7 eV under the highest, and with nitrogen can put it further. Its conduction edge passes over up to as many empty levels that are spread over fewer than ten atoms.", "run_times": ["r²SCAN and HSE06 on the channel's crystal (4 atoms): 11 s on 16 vCPUs (Intel Xeon).", "melt, quench and vibrations of the glass with PET-MAD, 6 runs (115 atoms): 2,137 to 2,238 s each on 4 vCPUs (AMD EPYC).", "r²SCAN relaxation of the glass in the DFT code, 6 runs (115 atoms): 210 to 1,038 s each on 16 vCPUs (AMD EPYC, Intel Xeon).", "levels of the glass in the DFT code, once with HSE06 and twice with dielectric-dependent PBE0, 6 runs (115 atoms): 276 to 487 s each on 16 vCPUs (AMD EPYC, Intel Xeon).", "melt and quench of the insulator on the channel with PET-MAD, 10 runs (296 atoms): 733 to 1,721 s each on 16 vCPUs (AMD EPYC, Intel Xeon).", "r²SCAN relaxation of the stack in the DFT code, 10 runs (386 atoms): 341 to 924 s each on 16 vCPUs (AMD EPYC, Intel Xeon)."]}